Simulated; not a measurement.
{"formula": "LiCaNpN3", "space_group": "P2_1/m", "property": "refractive index and optical absorption", "method": {"name": "r²SCAN by independent particles, moved to HSE06's gap, without excitons, local fields, phonons or spin–orbit coupling", "program": "dft", "known_error": "We have no test on magnets, and in our tests on 54 other crystals with direct gaps over 1.2 eV, it missed the refractive index measured below the gap by 3% on average."}, "notes": ["In a magnet one shift for all transitions is crude, and those within an ion's own shell, which colour many such crystals, are missing. With Np, spin–orbit coupling could lower the edge by anything from almost nothing to about 1.2 eV, and no value from this spectrum is corrected for that. If p, d or f levels of Np form a band edge, spin–orbit coupling mixes them, which can brighten a weak or forbidden transition, though not one that parity forbids, and can shrink the spread between polarisations. r²SCAN misplaces the f levels of Np, so the transitions from or to them are unreliable.", "Spin–orbit coupling, which is left out, splits a partly filled f shell, and may change the gap and this spectrum markedly.", "The onsets share the error of HSE06's gap. We have no test on such magnets, and in our tests on four magnetic dioxides of actinides HSE06 missed the measured gap by 0.3 eV on average.", "The remaining notes are on the crystal's structure and ground state.", "A partly filled 5f shell has several states in r²SCAN, and a calculation can end in one that is up to 0.1 eV per atom above the lowest, with another gap and another ranking of the magnetic orders.", "The ground state's moments on neptunium are the spins alone, without the orbital moments that spin–orbit coupling brings. The real moments on neptunium, and their order, may be quite different, or they may vanish.", "r²SCAN puts the filled 5f levels of neptunium too high and the empty ones too low, so the real gap may be much wider than r²SCAN's.", "With spin–orbit coupling a gap in r²SCAN is usually too narrow, so it needn't be nearer the real one than the gap without.", "r²SCAN can choose the wrong magnetic order, or give one to a crystal that really has none."], "values": {"refractive_index_at_long_wavelengths": 2.54, "electronic_permittivity": 6.49, "refractive_index_at_589_nm": 2.77, "refractive_index_at_589_nm_by_polarisation": {"at 31° from c": 2.43, "at 44° from a": 2.78, "along b": 3.09}, "birefringence_at_long_wavelengths": 0.466, "birefringence_at_589_nm": 0.652, "abbe_number": null, "onset_of_direct_absorption_at_1_per_μm_eV": 2.56, "onset_above_band_gap_eV": 0.12, "onset_of_direct_absorption_at_10_per_μm_eV": 3.1, "direct_absorption_at_589_nm_per_μm": 0, "efficiency_of_an_ideal_solar_cell_0.5_μm_thick_by_direct_absorption_percent": 11.4}, "structure": {"cell": {"a": 5.962, "b": 3.547, "c": 8.318, "beta": 103.31}, "sites": [["Li", "2e", 0.157, 0.25, 0.0483], ["Ca", "2e", 0.866, 0.25, 0.3088], ["Np", "2e", 0.6287, 0.25, 0.675], ["N", "2e", 0.2932, 0.25, 0.499], ["N", "2e", 0.4615, 0.25, 0.2118], ["N", "2e", 0.9469, 0.25, 0.8149]], "relaxed_in": "r²SCAN", "starting_structure": "a calculated one from the Alexandria database"}, "ground_state": {"method": "r²SCAN", "program": "dft", "energy_above_hull_meV_per_atom": 82, "magnetic_order": "antiferromagnetic"}, "notes_on_the_results": {"notes": ["Every transition is moved up by 1.19 eV, which makes the least direct gap 2.47 eV, as in HSE06. The band gap in HSE06 is 2.44 eV, and without phonons nothing is absorbed between the two.", "The transition across r²SCAN's least direct gap is forbidden or nearly so: its Kane energy 2|p|²/m is under 0.01 eV. No transition at that point up to 3.0 eV higher has a mean Kane energy of 1 eV.", "Some polarisation reaches 1 per μm at 2.52 eV, and at 2.66 eV all of them do, a spread of 0.14 eV. The first polarisation lies at 18° from b and the last at 39° from c, 83° apart.", "Up to 9 eV, the mean ε₂, smoothed by 0.1 eV, has peaks of 6.7 at 5.6 eV and 6.3 at 7.2 eV.", "The mean index rises by 0.3515 from 656 to 486 nm, for an Abbe number of 5.0, which doesn't count, since the crystal absorbs at or near those wavelengths.", "The mean indices, the absorption, its onsets and the efficiency are from n and k averaged over the three principal polarisations, whose permittivities are the eigenvalues of the complex tensor. The electronic permittivity is the mean of those eigenvalues in the static limit, and so needn't be the mean index squared.", "Sunlight (AM1.5G) offers 6.9 mA/cm² above the band gap of 2.44 eV, of which a film 500 nm thick on a mirror, with no reflection at its front, absorbs 5.8. With only the radiative loss of a perfect absorber with that gap, a film's efficiency would be 11.4%."]}, "run_times": {"this_property": ["HSE06 single point with band energies, 2 runs (24 atoms, 24 k-points, bands at 6 k-points, spin-polarised): 7.5 to 12 min each on 16 vCPUs.", "PBEsol+U single point, 2 runs (24 atoms, 12 k-points, spin-polarised): 12 to 14 s each on 4 vCPUs (AMD EPYC).", "PBEsol+U search for the lowest filling of the orbitals (24 atoms, 12 k-points, spin-polarised, light settings): 12 s on 4 vCPUs (AMD EPYC).", "r²SCAN single point with independent-particle optics, 2 runs (24 atoms, 120 k-points, spin-polarised): 42 s (1 k-point for the optics, 100 empty bands) and 19 min (141 empty bands, k·p interpolation between the k-points) on 16 vCPUs (AMD EPYC).", "Together these used 11 vCPU-hours."]}}